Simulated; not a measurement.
{"formula": "Mg2Ir3Sn", "space_group": "Cmmm", "property": "Mössbauer parameters", "of": {"nucleus": "193Ir"}, "method": {"name": "r²SCAN", "program": "dft", "known_error": "These runs use's own PAW data, which differ from the ground state's."}, "notes": ["Spin–orbit coupling is left out, which can move the gradients at and beside Ir and Sn. In our tests it moved some heavy elements' by next to nothing, and Bi's in Bi₂Se₃ by over half."], "structure": {"cell": {"a": 4.422, "b": 13.228, "c": 3.158}, "sites": [["Mg", "4i", 0, 0.3298, 0], ["Ir", "2c", 0.5, 0, 0.5], ["Ir", "4j", 0, 0.1654, 0.5], ["Sn", "2a", 0, 0, 0]], "relaxed_in": "r²SCAN", "starting_structure": "a calculated one from the Alexandria database"}, "values": {"sites": {"Ir1": {"isomer_shift_mm_per_s": -1.04, "quadrupole_splitting_mm_per_s": 1.48, "Vzz_1e21_V_per_m2": 8.91, "asymmetry": 0.71, "Vzz_axis": "along c"}, "Ir2": {"isomer_shift_mm_per_s": -0.75, "quadrupole_splitting_mm_per_s": -0.4, "Vzz_1e21_V_per_m2": -2.6, "asymmetry": 0.14, "Vzz_axis": "along a"}}, "mean_isomer_shift_mm_per_s": -0.85}, "ground_state": {"method": "r²SCAN", "program": "dft", "energy_above_hull_meV_per_atom": 35, "magnetic_order": "none"}, "notes_on_the_results": {"notes": ["The parameters are for atoms at rest. Velocities are for the γ ray of 73 keV. The splitting has the sign of eQVzz, for the ground level's tabulated quadrupole moment Q of +751 mb (Stone, IAEA, INDC(NDS)-0833, 2021). A site's number counts its element's sites in the structure's order.", "By Löwdin's projections in the DFT code, Ir1's d orbitals hold 8.39 electrons, and dxy + dx²−y² − (dxz + dyz)/2 − dz² is +0.05, with z along the axis of Vzz; Ir2's d orbitals hold 8.47 electrons, and dxy + dx²−y² − (dxz + dyz)/2 − dz² is −0.09, with z along the axis of Vzz. These counts move charge from anions to cations, so they compare only between sites with like neighbours, and to about 0.03 electron. A positive imbalance makes Vzz more positive, but uneven p orbitals, which aren't counted, often outweigh it.", "The isomer shift is against Ir metal, from the density at the nucleus by a straight line that is fitted to the measured shifts of 7 sites. So few sites make the known error itself unsure, and five of them are complex ions, which we calculated in salts of our own choice.", "The remaining notes are on the crystal's structure and ground state.", "The crystal lies 35 meV per atom above another structure of this formula, one built by analogy with a form of Mg₂Rh₃Sn, in space group P-3m1."]}, "run_times": {"this_property": ["r²SCAN single point with electric field gradients (6 atoms, 4,160 k-points): 1.7 min on 4 vCPUs (Intel Xeon).", "r²SCAN single point with electric field gradients on a coarser k-mesh as a check (6 atoms, 1,950 k-points): 19 s on 4 vCPUs (Intel Xeon).", "r²SCAN single point (6 atoms, 972 k-points): 23 s on 4 vCPUs (AMD EPYC).", "Together these used 9.6 vCPU-minutes."]}}